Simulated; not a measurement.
{"material": "amorphous La₀.₈Y₀.₂O₁.₅ on InGaSb₂", "family": "amorphous insulators on silicon, germanium and other cubic channels", "design": {"channel": "InGaSb2", "host": "La", "guest": "Y", "share": 0.2, "nitrogen": 0}, "what": "one cell of amorphous La₀.₈Y₀.₂O₁.₅", "formula": "La29Y7O54", "method": "Quenched from the melt with the learned potential PET-MAD, which also gave the vibrations, and relaxed with its cell in r²SCAN (our DFT code). The gap with vibrations is from one snapshot, so its difference from the gap at rest is noisy. A gap is at Γ. It passes over one filled level for every 20 anions, and up to as many empty ones that are spread over fewer than ten atoms. The optical permittivity is from r²SCAN in VASP.", "check_against_measurements": {"summary": "This method failed its check, against internal photoemission from one group on 12 channels and photoemission from seven groups on silicon. Between channels, a change in the insulator's conduction edge over the channel's valence edge was 0.68 eV off (root mean square), where 0.5 was allowed and predicting no change gives 0.70. A change of insulator was 0.69 eV off for electrons, against 0.64, and 0.87 for holes, against 0.92. Without silica, both were about twice as far off as predicting no change. Against internal photoemission, the conduction edges of insulators other than silica lay 0.5 eV too low on silicon, on average, and 0.5 eV too high on germanium. Barriers for holes were 0.7 eV too high on average, and Al₂O₃'s and HfO₂'s on silicon 0.9 to 2.3 eV too high. Nine of the alloy channels weren't compared, SiGe among them. The channel's gap, which the barrier for electrons subtracts, is unchecked, as are the density, the permittivity and the bonds.", "properties": {}}, "caveats": ["By our own rule, a cell is partly crystallised if its cations' strongest Bragg peak is over half a perfect crystal's. Glassy ones have 0.15 to 0.4 of it, and some lie between.", "The hybrid's gaps of these glasses can miss those of real films by about 2 eV either way. Silica's is 9.9 eV against a measured 8.9 (Afanas'ev and Stesmans, 2000)."], "quench_ps": 13.8, "partly_crystallised": false, "density_g_cm3": 5.965, "optical_permittivity_zz": 4.275, "gap_ev": {"r2scan": 3.865, "hse06": 4.832, "dielectric_dependent_pbe0": 5.429, "dielectric_dependent_pbe0_with_vibrations": 5.197}, "cations": {"La": {"anions_around": 6.276, "median_bond_angstrom": 2.455}, "Y": {"anions_around": 6.0, "median_bond_angstrom": 2.284}}, "largest_force_left_ev_angstrom": 0.02, "structure_from_learned_potential": {"lattice_angstrom": [[11.446, 0.0, 0.0], [0.0, 11.446, 0.0], [0.0, 0.0, 11.446]], "sites_fractional": [["La", 0.681, 0.9876, 0.0655], ["O", 0.7309, 0.1391, 0.2046], ["O", 0.0644, 0.7285, 0.7], ["La", 0.8668, 0.0323, 0.332], ["Y", 0.4533, 0.9777, 0.58], ["O", 0.7642, 0.725, 0.0162], ["La", 0.5318, 0.2791, 0.0489], ["O", 0.1123, 0.3496, 0.5457], ["O", 0.3151, 0.2268, 0.3179], ["O", 0.3978, 0.4585, 0.4878], ["O", 0.1566, 0.4513, 0.8537], ["La", 0.0296, 0.4613, 0.0206], ["O", 0.8959, 0.9592, 0.0534], ["O", 0.6316, 0.6025, 0.7774], ["La", 0.8006, 0.3102, 0.8393], ["La", 0.1429, 0.2216, 0.1883], ["O", 0.7752, 0.7849, 0.4974], ["La", 0.5408, 0.1335, 0.3276], ["La", 0.6544, 0.5567, 0.9799], ["O", 0.5945, 0.9772, 0.7139], ["O", 0.7359, 0.9003, 0.2483], ["La", 0.9792, 0.4292, 0.396], ["O", 0.5096, 0.8796, 0.0132], ["O", 0.0776, 0.0451, 0.2669], ["O", 0.6568, 0.1607, 0.9302], ["O", 0.8846, 0.2369, 0.4123], ["O", 0.9509, 0.9855, 0.5346], ["La", 0.2456, 0.9695, 0.365], ["La", 0.995, 0.7833, 0.5046], ["La", 0.3088, 0.2714, 0.5308], ["La", 0.334, 0.5293, 0.9276], ["Y", 0.7892, 0.3207, 0.21], ["O", 0.8862, 0.3546, 0.6503], ["O", 0.1977, 0.7879, 0.45], ["La", 0.5021, 0.4613, 0.6904], ["O", 0.5051, 0.7855, 0.5578], ["O", 0.4897, 0.0917, 0.1374], ["La", 0.5968, 0.522, 0.3464], ["La", 0.7128, 0.2817, 0.5305], ["La", 0.3474, 0.6628, 0.5203], ["O", 0.4955, 0.169, 0.548], ["O", 0.7394, 0.375, 0.0347], ["O", 0.9778, 0.3396, 0.1863], ["La", 0.3505, 0.998, 0.0136], ["O", 0.0865, 0.8964, 0.907], ["O", 0.3457, 0.3054, 0.7277], ["O", 0.852, 0.1162, 0.7328], ["O", 0.2851, 0.6059, 0.1055], ["La", 0.7692, 0.6299, 0.6345], ["La", 0.1596, 0.6848, 0.2444], ["Y", 0.0693, 0.9171, 0.1148], ["O", 0.802, 0.8081, 0.7466], ["O", 0.2651, 0.8628, 0.1671], ["O", 0.1415, 0.4938, 0.2988], ["O", 0.2656, 0.0341, 0.5545], ["O", 0.9072, 0.5351, 0.8494], ["La", 0.8271, 0.7166, 0.2034], ["Y", 0.2159, 0.2581, 0.8736], ["La", 0.0008, 0.1804, 0.6001], ["La", 0.1783, 0.9156, 0.7242], ["O", 0.3773, 0.6278, 0.7327], ["O", 0.7996, 0.5121, 0.2815], ["O", 0.0157, 0.6774, 0.0826], ["O", 0.123, 0.1179, 0.7624], ["O", 0.6568, 0.4865, 0.5411], ["O", 0.6407, 0.3053, 0.7159], ["O", 0.1509, 0.0916, 0.0355], ["O", 0.3826, 0.1768, 0.9318], ["O", 0.9932, 0.8173, 0.2876], ["La", 0.9731, 0.0785, 0.9044], ["La", 0.516, 0.1609, 0.777], ["La", 0.332, 0.4438, 0.2497], ["Y", 0.4396, 0.7293, 0.1458], ["O", 0.3657, 0.9283, 0.7785], ["O", 0.6898, 0.0276, 0.4623], ["O", 0.6343, 0.3197, 0.3408], ["O", 0.9968, 0.2784, 0.9238], ["O", 0.5123, 0.4648, 0.1575], ["O", 0.9515, 0.5845, 0.5223], ["La", 0.9328, 0.747, 0.8906], ["La", 0.5189, 0.7839, 0.8065], ["O", 0.6046, 0.7059, 0.2547], ["La", 0.0454, 0.5008, 0.6944], ["O", 0.3744, 0.6416, 0.3188], ["Y", 0.7709, 0.9601, 0.6365], ["Y", 0.622, 0.8428, 0.3952], ["O", 0.4825, 0.6597, 0.9732], ["O", 0.4522, 0.9526, 0.3836], ["O", 0.2361, 0.3572, 0.06], ["O", 0.505, 0.4147, 0.9008]]}, "structure_after_r2scan": {"lattice_angstrom": [[11.55, -0.081, 0.107], [-0.081, 11.806, 0.211], [0.107, 0.211, 11.263]], "sites_fractional": [["La", 0.6755, 0.9973, 0.0693], ["O", 0.7162, 0.1335, 0.2198], ["O", 0.0972, 0.7785, 0.6941], ["La", 0.8561, 0.0205, 0.3254], ["Y", 0.4624, 0.9807, 0.5858], ["O", 0.7883, 0.7475, 0.988], ["La", 0.5252, 0.2897, 0.0588], ["O", 0.1103, 0.3292, 0.5343], ["O", 0.3209, 0.2412, 0.3258], ["O", 0.3773, 0.4687, 0.4897], ["O", 0.165, 0.4569, 0.856], ["La", 0.0234, 0.4551, 0.0226], ["O", 0.8913, 0.0196, 0.0908], ["O", 0.6343, 0.6081, 0.7666], ["La", 0.7865, 0.3147, 0.8446], ["La", 0.1501, 0.2239, 0.1982], ["O", 0.7332, 0.6948, 0.427], ["La", 0.5366, 0.1333, 0.3307], ["La", 0.6662, 0.5674, 0.9737], ["O", 0.6017, 0.9718, 0.7296], ["O", 0.7101, 0.8826, 0.2427], ["La", 0.978, 0.4333, 0.3957], ["O", 0.5098, 0.8804, 0.0253], ["O", 0.0826, 0.0529, 0.2821], ["O", 0.6566, 0.1672, 0.9368], ["O", 0.8728, 0.2284, 0.4091], ["O", 0.9396, 0.9807, 0.5245], ["La", 0.2468, 0.9578, 0.3666], ["La", 0.0035, 0.7827, 0.5207], ["La", 0.3029, 0.2545, 0.5424], ["La", 0.3357, 0.5313, 0.9506], ["Y", 0.7927, 0.3081, 0.2179], ["O", 0.8755, 0.3498, 0.6387], ["O", 0.1975, 0.7728, 0.4277], ["La", 0.4935, 0.4601, 0.6955], ["O", 0.4966, 0.7961, 0.5795], ["O", 0.4864, 0.0911, 0.1415], ["La", 0.6144, 0.5227, 0.3365], ["La", 0.7019, 0.2822, 0.5319], ["La", 0.3484, 0.6676, 0.526], ["O", 0.5019, 0.1658, 0.553], ["O", 0.737, 0.3798, 0.0415], ["O", 0.9834, 0.3301, 0.1893], ["La", 0.3558, 0.0003, 0.0228], ["O", 0.0547, 0.9125, 0.9177], ["O", 0.3488, 0.3013, 0.7295], ["O", 0.8478, 0.11, 0.7323], ["O", 0.3073, 0.6229, 0.1343], ["La", 0.7702, 0.6072, 0.6147], ["La", 0.146, 0.6947, 0.2223], ["Y", 0.0616, 0.9462, 0.1205], ["O", 0.84, 0.7895, 0.6815], ["O", 0.2424, 0.883, 0.1657], ["O", 0.1342, 0.5112, 0.2977], ["O", 0.2719, 0.0324, 0.5578], ["O", 0.9024, 0.5312, 0.8395], ["La", 0.8239, 0.7162, 0.1963], ["Y", 0.2201, 0.2623, 0.882], ["La", 0.987, 0.1722, 0.5845], ["La", 0.1842, 0.9468, 0.7405], ["O", 0.3784, 0.6252, 0.7352], ["O", 0.8167, 0.4916, 0.2858], ["O", 0.0139, 0.6522, 0.0687], ["O", 0.1209, 0.1398, 0.7569], ["O", 0.6444, 0.4707, 0.5405], ["O", 0.6296, 0.3044, 0.7236], ["O", 0.1509, 0.1106, 0.0297], ["O", 0.3833, 0.1835, 0.941], ["O", 0.9825, 0.8271, 0.2712], ["La", 0.9665, 0.0974, 0.9064], ["La", 0.5177, 0.1524, 0.7874], ["La", 0.3261, 0.4487, 0.2803], ["Y", 0.4703, 0.7266, 0.1424], ["O", 0.3719, 0.9455, 0.7934], ["O", 0.6824, 0.9892, 0.4741], ["O", 0.6327, 0.3178, 0.3371], ["O", 0.9887, 0.2946, 0.9], ["O", 0.4867, 0.4501, 0.1683], ["O", 0.9736, 0.5822, 0.5417], ["La", 0.9481, 0.7381, 0.8698], ["La", 0.5124, 0.7785, 0.7999], ["O", 0.6381, 0.646, 0.1643], ["La", 0.0401, 0.4584, 0.7002], ["O", 0.4689, 0.6884, 0.3464], ["Y", 0.7729, 0.9592, 0.6439], ["Y", 0.6026, 0.8244, 0.4012], ["O", 0.4884, 0.6595, 0.9675], ["O", 0.4479, 0.9563, 0.3898], ["O", 0.2326, 0.364, 0.0653], ["O", 0.5022, 0.4253, 0.9086]]}, "run_times": ["r²SCAN and HSE06 on the channel's crystal in our DFT code (8 atoms): 296 s on 16 vCPUs (Intel Xeon).", "melt, quench and vibrations of the glass with PET-MAD, 6 runs (90 atoms): 1,531 to 1,682 s each on 4 vCPUs (AMD EPYC).", "r²SCAN relaxation of the glass in our DFT code, 6 runs (90 atoms): 115 to 492 s each on 16 vCPUs (AMD EPYC).", "levels of the glass in our DFT code, once with HSE06 and twice with dielectric-dependent PBE0, 6 runs (90 atoms): 257 to 524 s each on 16 vCPUs (AMD EPYC, Intel Xeon).", "melt and quench of the insulator on the channel with PET-MAD, 10 runs (250 atoms): 703 to 1,410 s each on 16 vCPUs (AMD EPYC, Intel Xeon).", "r²SCAN relaxation of the stack in our DFT code, 10 runs (250 atoms): 573 to 1,203 s each on 16 vCPUs (AMD EPYC, Intel Xeon)."]}